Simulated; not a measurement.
{"formula": "SrScZn2Ga2", "space_group": "P-3m1", "property": "Bader charges", "method": {"name": "r²SCAN, with Bader's analysis of the density", "program": "our DFT code", "known_error": "In our tests on over 100 crystals, our DFT code's and VASP's mean charges of an element differed by 0.01 e in the median, and by about 0.3 e at most, in perchlorates, where our DFT code's match a calculation with all the electrons."}, "notes": ["A Bader charge is not an oxidation state: in a salt it's usually smaller, and in an alloy it also counts how the atoms share the space.", "Our own script averages the atoms' charges, and gives any maximum of the density on a bond between two like atoms of a non-metal or metalloid to those atoms.", "Electrons between the atoms, as in an electride, count as an atom's unless the density has a maximum there."], "values": {"mean_charges_e": {"Sr": 1.36, "Sc": 1.48, "Zn": -0.54, "Ga": -0.88}, "mean_basin_volumes_Å3": {"Sr": 21.0, "Sc": 11.8, "Zn": 20.9, "Ga": 25.3}}, "structure": {"cell": {"a": 4.367, "c": 7.582}, "sites": [["Sr", "1a", 0, 0, 0], ["Sc", "1b", 0, 0, 0.5], ["Zn", "2d", "1/3", "2/3", 0.3131], ["Ga", "2d", "1/3", "2/3", 0.6973]], "relaxed_in": "r²SCAN", "starting_structure": "a calculated one from the Alexandria database"}, "ground_state": {"method": "r²SCAN", "program": "our DFT code", "energy_above_hull_meV_per_atom": 0, "magnetic_order": "none"}, "run_times": {"this_property": ["Our DFT code, r²SCAN single point with Bader charges (6 atoms, 847 k-points): 22 s on 4 vCPUs (AMD EPYC)."]}}